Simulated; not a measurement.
{"material": "amorphous Si₀.₆B₀.₄O₀.₇₂N₀.₇₂ on 4H-SiC", "family": "amorphous insulators on GaN and silicon carbide", "design": {"channel": "4H-SiC", "host": "Si", "guest": "B", "share": 0.4, "nitrogen": 0.5}, "what": "one periodic stack of amorphous Si₀.₆B₀.₄O₀.₇₂N₀.₇₂ and 4H-SiC(0001), with two interfaces", "formula": "B21C120H24N43O43Si152", "method": "Quenched from the melt with the learned potential PET-MAD, and partly relaxed in r²SCAN with the channel's inner planes held. The barriers use this stack's line-up, HSE06 edges for the channel, and dielectric-dependent PBE0 edges for the vibrating glass. The channel is two mirrored halves, whose backs are capped with hydrogen and face each other across a gap.", "check_against_measurements": {"summary": "Barriers for holes were compared with 18 photoemission values from three groups, mostly of simple oxides on GaN. A change of insulator within one group's values was 0.63 eV off, against 1.03 eV for predicting no change, but among the metal oxides alone it was hardly better than predicting no change. Barriers for electrons failed the same check (1.6 eV off, no better than no change), and oxynitrides, the interface's own dipole and the other properties are unchecked.", "properties": {"barrier for holes": {"bar": "missed, with an error in a change of 0.63 eV, where 0.5 was allowed and predicting no change gives 1.03", "least_change_taken_as_resolved": "0.65 eV"}}, "failed": {"barrier for electrons": "an error in a change of 1.63 eV, against a bar of 0.50 and 1.60 for predicting no change"}}, "known_limit": "Against 12 measured cases on GaN and SiC, ten of this method's conduction edges were within about 0.8 eV, as often high as low. MgO's was about 3 eV too low, and that of an oxide of Al and Ti 1.5 eV too high. So a change in the barrier for electrons between insulators was no better than predicting none.", "caveats": ["By our own rule, a cell is partly crystallised if its cations' strongest Bragg peak is over half a perfect crystal's. Glassy ones have 0.15 to 0.4 of it, and some lie between.", "The hybrid's gaps of these glasses can miss those of real films by about 2 eV either way. Silica's is 9.9 eV against a measured 8.9 (Afanas'ev and Stesmans, 2000), and MgO's barriers on GaN are 2.3 eV for holes and 0.1 for electrons, against a measured 1.2 and 2.8 (Supardan and colleagues, 2019)."], "against_photoemission": "This very pair wasn't compared. In the check's SiO₂ on 4H-SiC, the insulator's conduction edge over the channel's valence edge is 0.13 eV above one group's measured value, and the barrier for holes is 0.88 eV above one group's measured value. Nitrogen moves the valence edge, and this design may miss by another amount.", "quench_ps": 13.8, "partly_crystallised": false, "strongest_bragg_peak_of_the_cations": 0.245, "barriers_ev": {"electrons": 2.858, "holes": 0.747}, "r2scan_gap_at_one_k_point_ev": 1.036, "largest_force_left_ev_angstrom": 0.133, "structure_from_learned_potential": {"lattice_angstrom": [[9.228, 5.328, 0.0], [-9.228, 5.328, 0.0], [0.0, 0.0, 47.592]], "sites_fractional": [["Si", 0.0069, 0.5053, 0.5757], ["Si", 0.176, 0.8407, 0.5772], ["Si", 0.0024, 0.0063, 0.5773], ["Si", 0.1677, 0.3405, 0.5748], ["Si", 0.3385, 0.6698, 0.5749], ["Si", 0.3367, 0.1777, 0.5741], ["Si", 0.5009, 0.4985, 0.5729], ["Si", 0.6622, 0.8281, 0.5752], ["Si", 0.501, 0.0061, 0.573], ["Si", 0.6685, 0.3379, 0.5738], ["Si", 0.8433, 0.6737, 0.5767], ["Si", 0.8244, 0.1667, 0.5776], ["C", 0.1716, 0.6723, 0.5629], ["C", 0.3343, 0.0067, 0.5624], ["C", 0.1648, 0.1706, 0.5628], ["C", 0.3352, 0.5027, 0.5609], ["C", 0.5014, 0.8367, 0.5618], ["C", 0.5034, 0.336, 0.5605], ["C", 0.6722, 0.6674, 0.5625], ["C", 0.8318, 0.0005, 0.5651], ["C", 0.6676, 0.1712, 0.5612], ["C", 0.8394, 0.5055, 0.5634], ["C", 0.007, 0.8414, 0.564], ["C", 0.9957, 0.3325, 0.5634], ["Si", 0.1676, 0.6678, 0.523], ["Si", 0.3328, 0.0008, 0.5227], ["Si", 0.1657, 0.1669, 0.5228], ["Si", 0.3333, 0.5003, 0.5221], ["Si", 0.5, 0.8333, 0.5224], ["Si", 0.5003, 0.3334, 0.5217], ["Si", 0.6682, 0.6669, 0.5227], ["Si", 0.8333, 0.0003, 0.5236], ["Si", 0.6673, 0.1677, 0.5222], ["Si", 0.8347, 0.5013, 0.523], ["Si", 0.0015, 0.8352, 0.5234], ["Si", 0.9984, 0.3326, 0.5232], ["C", 0.1667, 0.5, 0.5098], ["C", 0.3333, 0.8333, 0.5098], ["C", 0.1667, 1.0, 0.5098], ["C", 0.3333, 0.3333, 0.5098], ["C", 0.5, 0.6667, 0.5098], ["C", 0.5, 0.1667, 0.5098], ["C", 0.6667, 0.5, 0.5098], ["C", 0.8333, 0.8333, 0.5098], ["C", 0.6667, 1.0, 0.5098], ["C", 0.8333, 0.3333, 0.5098], ["C", 0.0, 0.6667, 0.5098], ["C", 0.0, 0.1667, 0.5098], ["Si", 0.1667, 0.5, 0.47], ["Si", 0.3333, 0.8333, 0.47], ["Si", 0.1667, 1.0, 0.47], ["Si", 0.3333, 0.3333, 0.47], ["Si", 0.5, 0.6667, 0.47], ["Si", 0.5, 0.1667, 0.47], ["Si", 0.6667, 0.5, 0.47], ["Si", 0.8333, 0.8333, 0.47], ["Si", 0.6667, 1.0, 0.47], ["Si", 0.8333, 0.3333, 0.47], ["Si", 0.0, 0.6667, 0.47], ["Si", 0.0, 0.1667, 0.47], ["C", 0.1667, 0.6667, 0.4568], ["C", 0.3333, 0.0, 0.4568], ["C", 0.1667, 0.1667, 0.4568], ["C", 0.3333, 0.5, 0.4568], ["C", 0.5, 0.8333, 0.4568], ["C", 0.5, 0.3333, 0.4568], ["C", 0.6667, 0.6667, 0.4568], ["C", 0.8333, 0.0, 0.4568], ["C", 0.6667, 0.1667, 0.4568], ["C", 0.8333, 0.5, 0.4568], ["C", 0.0, 0.8333, 0.4568], ["C", 0.0, 0.3333, 0.4568], ["Si", 0.1667, 0.6667, 0.4171], ["Si", 0.3333, 0.0, 0.4171], ["Si", 0.1667, 0.1667, 0.4171], ["Si", 0.3333, 0.5, 0.4171], ["Si", 0.5, 0.8333, 0.4171], ["Si", 0.5, 0.3333, 0.4171], ["Si", 0.6667, 0.6667, 0.4171], ["Si", 0.8333, 0.0, 0.4171], ["Si", 0.6667, 0.1667, 0.4171], ["Si", 0.8333, 0.5, 0.4171], ["Si", 0.0, 0.8333, 0.4171], ["Si", 0.0, 0.3333, 0.4171], ["C", 1.0, 0.5, 0.404], ["C", 0.1667, 0.8333, 0.404], ["C", 0.0, 0.0, 0.404], ["C", 0.1667, 0.3333, 0.404], ["C", 0.3333, 0.6667, 0.404], ["C", 0.3333, 0.1667, 0.404], ["C", 0.5, 0.5, 0.404], ["C", 0.6667, 0.8333, 0.404], ["C", 0.5, 1.0, 0.404], ["C", 0.6667, 0.3333, 0.404], ["C", 0.8333, 0.6667, 0.404], ["C", 0.8333, 0.1667, 0.404], ["Si", 1.0, 0.5, 0.3642], ["Si", 0.1667, 0.8333, 0.3642], ["Si", 0.0, 0.0, 0.3642], ["Si", 0.1667, 0.3333, 0.3642], ["Si", 0.3333, 0.6667, 0.3642], ["Si", 0.3333, 0.1667, 0.3642], ["Si", 0.5, 0.5, 0.3642], ["Si", 0.6667, 0.8333, 0.3642], ["Si", 0.5, 1.0, 0.3642], ["Si", 0.6667, 0.3333, 0.3642], ["Si", 0.8333, 0.6667, 0.3642], ["Si", 0.8333, 0.1667, 0.3642], ["C", 0.1667, 0.6667, 0.3509], ["C", 0.3333, 0.0, 0.3509], ["C", 0.1667, 0.1667, 0.3509], ["C", 0.3333, 0.5, 0.3509], ["C", 0.5, 0.8333, 0.3509], ["C", 0.5, 0.3333, 0.3509], ["C", 0.6667, 0.6667, 0.3509], ["C", 0.8333, 0.0, 0.3509], ["C", 0.6667, 0.1667, 0.3509], ["C", 0.8333, 0.5, 0.3509], ["C", 0.0, 0.8333, 0.3509], ["C", 0.0, 0.3333, 0.3509], ["H", 0.1667, 0.6667, 0.3285], ["H", 0.3333, 0.0, 0.3285], ["H", 0.1667, 0.1667, 0.3285], ["H", 0.3333, 0.5, 0.3285], ["H", 0.5, 0.8333, 0.3285], ["H", 0.5, 0.3333, 0.3285], ["H", 0.6667, 0.6667, 0.3285], ["H", 0.8333, 0.0, 0.3285], ["H", 0.6667, 0.1667, 0.3285], ["H", 0.8333, 0.5, 0.3285], ["H", 0.0, 0.8333, 0.3285], ["H", 0.0, 0.3333, 0.3285], ["Si", 0.9932, 0.5031, 0.9959], ["Si", 0.1685, 0.8406, 0.9974], ["Si", 0.0017, 0.0031, 0.0017], ["Si", 0.1718, 0.3392, 0.999], ["Si", 0.3442, 0.67, 0.996], ["Si", 0.3318, 0.1635, 1.0], ["Si", 0.4956, 0.4942, 0.0005], ["Si", 0.6662, 0.8399, 0.0024], ["Si", 0.4941, 0.9943, 0.0004], ["Si", 0.666, 0.3384, 0.0001], ["Si", 0.829, 0.67, 0.9979], ["Si", 0.8315, 0.1662, 0.0069], ["C", 0.1682, 0.6676, 0.0085], ["C", 0.3302, 0.9993, 0.0139], ["C", 0.1681, 0.1714, 0.0131], ["C", 0.3334, 0.5027, 0.0134], ["C", 0.4978, 0.8316, 0.0144], ["C", 0.4987, 0.3305, 0.0136], ["C", 0.6638, 0.6672, 0.012], ["C", 0.8355, 0.0026, 0.0152], ["C", 0.6652, 0.1681, 0.0126], ["C", 0.8328, 0.5043, 0.0127], ["C", 0.9987, 0.8335, 0.0128], ["C", 0.9996, 0.3368, 0.0103], ["Si", 0.1673, 0.6672, 0.0509], ["Si", 0.3318, 0.999, 0.0529], ["Si", 0.1679, 0.1679, 0.0529], ["Si", 0.3337, 0.5011, 0.0527], ["Si", 0.4979, 0.8315, 0.0532], ["Si", 0.4996, 0.3327, 0.053], ["Si", 0.6661, 0.6661, 0.0525], ["Si", 0.8336, 1.0, 0.0545], ["Si", 0.6657, 0.1668, 0.0534], ["Si", 0.8339, 0.502, 0.0524], ["Si", 0.0002, 0.8328, 0.0525], ["Si", 0.0009, 0.3354, 0.0528], ["C", 0.1667, 0.5, 0.066], ["C", 0.3333, 0.8333, 0.066], ["C", 0.1667, 1.0, 0.066], ["C", 0.3333, 0.3333, 0.066], ["C", 0.5, 0.6667, 0.066], ["C", 0.5, 0.1667, 0.066], ["C", 0.6667, 0.5, 0.066], ["C", 0.8333, 0.8333, 0.066], ["C", 0.6667, 1.0, 0.066], ["C", 0.8333, 0.3333, 0.066], ["C", 0.0, 0.6667, 0.066], ["C", 0.0, 0.1667, 0.066], ["Si", 0.1667, 0.5, 0.1058], ["Si", 0.3333, 0.8333, 0.1058], ["Si", 0.1667, 1.0, 0.1058], ["Si", 0.3333, 0.3333, 0.1058], ["Si", 0.5, 0.6667, 0.1058], ["Si", 0.5, 0.1667, 0.1058], ["Si", 0.6667, 0.5, 0.1058], ["Si", 0.8333, 0.8333, 0.1058], ["Si", 0.6667, 1.0, 0.1058], ["Si", 0.8333, 0.3333, 0.1058], ["Si", 0.0, 0.6667, 0.1058], ["Si", 0.0, 0.1667, 0.1058], ["C", 0.1667, 0.6667, 0.1191], ["C", 0.3333, 0.0, 0.1191], ["C", 0.1667, 0.1667, 0.1191], ["C", 0.3333, 0.5, 0.1191], ["C", 0.5, 0.8333, 0.1191], ["C", 0.5, 0.3333, 0.1191], ["C", 0.6667, 0.6667, 0.1191], ["C", 0.8333, 0.0, 0.1191], ["C", 0.6667, 0.1667, 0.1191], ["C", 0.8333, 0.5, 0.1191], ["C", 0.0, 0.8333, 0.1191], ["C", 0.0, 0.3333, 0.1191], ["Si", 0.1667, 0.6667, 0.1587], ["Si", 0.3333, 0.0, 0.1587], ["Si", 0.1667, 0.1667, 0.1587], ["Si", 0.3333, 0.5, 0.1587], ["Si", 0.5, 0.8333, 0.1587], ["Si", 0.5, 0.3333, 0.1587], ["Si", 0.6667, 0.6667, 0.1587], ["Si", 0.8333, 0.0, 0.1587], ["Si", 0.6667, 0.1667, 0.1587], ["Si", 0.8333, 0.5, 0.1587], ["Si", 0.0, 0.8333, 0.1587], ["Si", 0.0, 0.3333, 0.1587], ["C", 1.0, 0.5, 0.1718], ["C", 0.1667, 0.8333, 0.1718], ["C", 0.0, 0.0, 0.1718], ["C", 0.1667, 0.3333, 0.1718], ["C", 0.3333, 0.6667, 0.1718], ["C", 0.3333, 0.1667, 0.1718], ["C", 0.5, 0.5, 0.1718], ["C", 0.6667, 0.8333, 0.1718], ["C", 0.5, 1.0, 0.1718], ["C", 0.6667, 0.3333, 0.1718], ["C", 0.8333, 0.6667, 0.1718], ["C", 0.8333, 0.1667, 0.1718], ["Si", 1.0, 0.5, 0.2116], ["Si", 0.1667, 0.8333, 0.2116], ["Si", 0.0, 0.0, 0.2116], ["Si", 0.1667, 0.3333, 0.2116], ["Si", 0.3333, 0.6667, 0.2116], ["Si", 0.3333, 0.1667, 0.2116], ["Si", 0.5, 0.5, 0.2116], ["Si", 0.6667, 0.8333, 0.2116], ["Si", 0.5, 1.0, 0.2116], ["Si", 0.6667, 0.3333, 0.2116], ["Si", 0.8333, 0.6667, 0.2116], ["Si", 0.8333, 0.1667, 0.2116], ["C", 0.1667, 0.6667, 0.2249], ["C", 0.3333, 0.0, 0.2249], ["C", 0.1667, 0.1667, 0.2249], ["C", 0.3333, 0.5, 0.2249], ["C", 0.5, 0.8333, 0.2249], ["C", 0.5, 0.3333, 0.2249], ["C", 0.6667, 0.6667, 0.2249], ["C", 0.8333, 0.0, 0.2249], ["C", 0.6667, 0.1667, 0.2249], ["C", 0.8333, 0.5, 0.2249], ["C", 0.0, 0.8333, 0.2249], ["C", 0.0, 0.3333, 0.2249], ["H", 0.1667, 0.6667, 0.2474], ["H", 0.3333, 0.0, 0.2474], ["H", 0.1667, 0.1667, 0.2474], ["H", 0.3333, 0.5, 0.2474], ["H", 0.5, 0.8333, 0.2474], ["H", 0.5, 0.3333, 0.2474], ["H", 0.6667, 0.6667, 0.2474], ["H", 0.8333, 0.0, 0.2474], ["H", 0.6667, 0.1667, 0.2474], ["H", 0.8333, 0.5, 0.2474], ["H", 0.0, 0.8333, 0.2474], ["H", 0.0, 0.3333, 0.2474], ["Si", 0.9917, 0.5897, 0.7322], ["Si", 0.0844, 0.7428, 0.7945], ["O", 0.4506, 0.7793, 0.7858], ["O", 0.6309, 0.7904, 0.609], ["N", 0.8906, 0.1344, 0.8318], ["O", 0.2328, 0.0817, 0.7813], ["Si", 0.6867, 0.5325, 0.7281], ["B", 0.9476, 0.0196, 0.7395], ["O", 0.3529, 0.6219, 0.7029], ["B", 0.4774, 0.8912, 0.6681], ["N", 0.9427, 0.3358, 0.7877], ["N", 0.1405, 0.0636, 0.9204], ["N", 0.3513, 0.2332, 0.7059], ["N", 0.3169, 0.8108, 0.6657], ["O", 0.3377, 0.4297, 0.9175], ["O", 0.0213, 0.129, 0.7848], ["O", 0.0373, 0.5166, 0.6103], ["N", 0.5156, 0.618, 0.6571], ["O", 0.6073, 0.9151, 0.8307], ["N", 0.5141, 0.4062, 0.7425], ["N", 0.8754, 0.1019, 0.7342], ["O", 0.3527, 0.117, 0.8254], ["O", 0.9001, 0.1008, 0.9272], ["B", 0.4026, 0.3776, 0.8986], ["Si", 0.5294, 0.0416, 0.9362], ["O", 0.8661, 0.6286, 0.7237], ["Si", 0.2496, 0.0189, 0.9414], ["N", 0.4599, 0.5637, 0.7712], ["Si", 0.837, 0.7887, 0.7774], ["Si", 0.1138, 0.3215, 0.6682], ["O", 0.8641, 0.8434, 0.9235], ["Si", 0.989, 0.5436, 0.8481], ["N", 0.0586, 0.6048, 0.8165], ["O", 0.3204, 0.2581, 0.8816], ["O", 0.6676, 0.3486, 0.9659], ["O", 0.7999, 0.8704, 0.8569], ["N", 0.3431, 0.65, 0.6116], ["B", 0.6857, 0.9448, 0.6651], ["N", 0.3884, 0.6588, 0.9595], ["N", 0.4767, 0.9683, 0.9669], ["Si", 0.9747, 0.0061, 0.9349], ["B", 0.7546, 0.0906, 0.7517], ["N", 0.5994, 0.0013, 0.6513], ["B", 0.9325, 0.2048, 0.7114], ["O", 0.7166, 0.621, 0.7635], ["N", 0.7092, 0.1956, 0.9307], ["O", 0.2036, 0.8521, 0.6114], ["Si", 0.1892, 0.1247, 0.631], ["O", 0.8734, 0.8841, 0.7502], ["B", 0.4432, 0.3529, 0.6227], ["N", 0.2512, 0.0376, 0.654], ["O", 0.6594, 0.3454, 0.608], ["Si", 0.1787, 0.513, 0.6239], ["N", 0.0631, 0.6403, 0.7649], ["Si", 0.6899, 0.3811, 0.6411], ["N", 0.1506, 0.8482, 0.9606], ["B", 0.671, 0.451, 0.9024], ["N", 0.836, 0.6803, 0.961], ["Si", 0.496, 0.6436, 0.6232], ["N", 0.0186, 0.026, 0.6156], ["B", 0.9063, 0.9861, 0.6356], ["N", 0.8015, 0.4709, 0.9119], ["Si", 0.7522, 0.2865, 0.7194], ["N", 0.0779, 0.9942, 0.8635], ["Si", 0.3409, 0.2063, 0.671], ["O", 0.8992, 0.4153, 0.7332], ["O", 0.2392, 0.8849, 0.8021], ["O", 0.1674, 0.3662, 0.609], ["O", 0.9933, 0.4008, 0.8572], ["N", 0.8099, 0.9446, 0.655], ["B", 0.3274, 0.2261, 0.8247], ["O", 0.6844, 0.8797, 0.9693], ["Si", 0.3496, 0.481, 0.95], ["B", 0.9239, 0.5996, 0.8975], ["O", 0.9947, 0.0122, 0.9682], ["N", 0.6407, 0.3528, 0.71], ["O", 0.4714, 0.4598, 0.967], ["Si", 0.7511, 0.0789, 0.9132], ["Si", 0.7508, 0.9957, 0.8499], ["O", 0.7929, 0.3186, 0.6502], ["B", 0.4083, 0.4289, 0.756], ["N", 0.9624, 0.5074, 0.9594], ["O", 0.3883, 0.0444, 0.922], ["Si", 0.1963, 0.2164, 0.7845], ["N", 0.1734, 0.5023, 0.6598], ["B", 0.8992, 0.6714, 0.6385], ["O", 0.234, 0.5448, 0.7838], ["B", 0.4924, 0.3098, 0.7201], ["Si", 0.6143, 0.5398, 0.6678], ["Si", 0.0648, 0.5041, 0.7875], ["O", 0.5056, 0.0112, 0.6071], ["N", 0.3383, 0.2156, 0.6092], ["N", 0.6871, 0.767, 0.7944], ["Si", 0.6165, 0.8818, 0.7974], ["O", 0.0722, 0.2302, 0.8812], ["Si", 0.9992, 0.6875, 0.949], ["B", 0.8501, 0.2409, 0.6379], ["N", 0.7354, 0.0387, 0.7806], ["B", 0.2743, 0.0251, 0.8025], ["N", 0.2202, 0.2529, 0.6561], ["O", 0.8355, 0.2327, 0.6971], ["O", 0.88, 0.6914, 0.6106], ["B", 0.3761, 0.6306, 0.7811], ["N", 0.4945, 0.4908, 0.6092], ["O", 0.6749, 0.1501, 0.7413], ["O", 0.0259, 0.7003, 0.9153], ["B", 0.6072, 0.6399, 0.7778], ["O", 0.6235, 0.6893, 0.9353], ["N", 0.7654, 0.5567, 0.652], ["Si", 0.1532, 0.134, 0.8866], ["O", 0.3164, 0.1437, 0.966], ["N", 0.2833, 0.31, 0.8141], ["N", 0.5739, 0.8594, 0.6863], ["B", 0.6253, 0.053, 0.6232], ["B", 0.7664, 0.7334, 0.9408], ["N", 0.7759, 0.1491, 0.6133], ["O", 0.9688, 0.2437, 0.6482], ["O", 0.1109, 0.6365, 0.7063], ["Si", 0.5566, 0.7963, 0.9453], ["Si", 0.2063, 0.8622, 0.6461], ["N", 0.621, 0.6036, 0.7015], ["O", 0.9641, 0.7952, 0.7956], ["Si", 0.2314, 0.6421, 0.6849], ["N", 0.5076, 0.3434, 0.6526], ["N", 0.5842, 0.9249, 0.9198], ["N", 0.0852, 0.2723, 0.7025], ["Si", 0.9477, 0.2332, 0.8626], ["N", 0.9296, 0.6203, 0.8684], ["O", 0.0303, 0.7461, 0.6521], ["O", 0.0817, 0.0578, 0.7289], ["Si", 0.1971, 0.2264, 0.7227], ["Si", 0.5178, 0.6815, 0.6911], ["O", 0.1915, 0.3663, 0.9648], ["N", 0.2568, 0.3164, 0.7538], ["Si", 0.7913, 0.3754, 0.9424], ["B", 0.9389, 0.9211, 0.8607], ["N", 0.7799, 0.108, 0.8779], ["Si", 0.9003, 0.1726, 0.7969], ["N", 0.5513, 0.4387, 0.8958]]}, "structure_after_r2scan": {"lattice_angstrom": [[9.228, 5.328, 0.0], [-9.228, 5.328, 0.0], [0.0, 0.0, 47.592]], "sites_fractional": [["Si", 0.0053, 0.501, 0.5761], ["Si", 0.174, 0.8359, 0.5775], ["Si", 0.0008, 0.0016, 0.5776], ["Si", 0.166, 0.3359, 0.575], ["Si", 0.3366, 0.6655, 0.5756], ["Si", 0.3351, 0.1732, 0.5745], ["Si", 0.4992, 0.4942, 0.5735], ["Si", 0.6603, 0.8236, 0.5756], ["Si", 0.4992, 0.0019, 0.5735], ["Si", 0.6672, 0.334, 0.5744], ["Si", 0.8415, 0.6693, 0.5772], ["Si", 0.8227, 0.1621, 0.578], ["C", 0.17, 0.6684, 0.5631], ["C", 0.3327, 0.0026, 0.5626], ["C", 0.1634, 0.1667, 0.5628], ["C", 0.3339, 0.4991, 0.5611], ["C", 0.4998, 0.8331, 0.5621], ["C", 0.5023, 0.3324, 0.5608], ["C", 0.6709, 0.6638, 0.5627], ["C", 0.8302, 0.9964, 0.5652], ["C", 0.666, 0.1677, 0.5615], ["C", 0.8378, 0.5017, 0.5637], ["C", 0.0052, 0.8369, 0.5642], ["C", 0.9945, 0.329, 0.5634], ["Si", 0.1675, 0.6672, 0.5232], ["Si", 0.3327, 0.0003, 0.5229], ["Si", 0.1654, 0.1662, 0.523], ["Si", 0.3331, 0.4998, 0.5223], ["Si", 0.4996, 0.8327, 0.5227], ["Si", 0.5002, 0.3329, 0.522], ["Si", 0.6681, 0.6662, 0.523], ["Si", 0.8329, 0.9994, 0.5238], ["Si", 0.667, 0.1671, 0.5225], ["Si", 0.8345, 0.5006, 0.5233], ["Si", 0.0013, 0.8343, 0.5237], ["Si", 0.998, 0.3319, 0.5233], ["C", 0.1667, 0.5, 0.5098], ["C", 0.3333, 0.8333, 0.5098], ["C", 0.1667, 1.0, 0.5098], ["C", 0.3333, 0.3333, 0.5098], ["C", 0.5, 0.6667, 0.5098], ["C", 0.5, 0.1667, 0.5098], ["C", 0.6667, 0.5, 0.5098], ["C", 0.8333, 0.8333, 0.5098], ["C", 0.6667, 1.0, 0.5098], ["C", 0.8333, 0.3333, 0.5098], ["C", 0.0, 0.6667, 0.5098], ["C", 0.0, 0.1667, 0.5098], ["Si", 0.1667, 0.5, 0.47], ["Si", 0.3333, 0.8333, 0.47], ["Si", 0.1667, 1.0, 0.47], ["Si", 0.3333, 0.3333, 0.47], ["Si", 0.5, 0.6667, 0.47], ["Si", 0.5, 0.1667, 0.47], ["Si", 0.6667, 0.5, 0.47], ["Si", 0.8333, 0.8333, 0.47], ["Si", 0.6667, 1.0, 0.47], ["Si", 0.8333, 0.3333, 0.47], ["Si", 0.0, 0.6667, 0.47], ["Si", 0.0, 0.1667, 0.47], ["C", 0.1667, 0.6667, 0.4568], ["C", 0.3333, 0.0, 0.4568], ["C", 0.1667, 0.1667, 0.4568], ["C", 0.3333, 0.5, 0.4568], ["C", 0.5, 0.8333, 0.4568], ["C", 0.5, 0.3333, 0.4568], ["C", 0.6667, 0.6667, 0.4568], ["C", 0.8333, 0.0, 0.4568], ["C", 0.6667, 0.1667, 0.4568], ["C", 0.8333, 0.5, 0.4568], ["C", 0.0, 0.8333, 0.4568], ["C", 0.0, 0.3333, 0.4568], ["Si", 0.1667, 0.6667, 0.4171], ["Si", 0.3333, 0.0, 0.4171], ["Si", 0.1667, 0.1667, 0.4171], ["Si", 0.3333, 0.5, 0.4171], ["Si", 0.5, 0.8333, 0.4171], ["Si", 0.5, 0.3333, 0.4171], ["Si", 0.6667, 0.6667, 0.4171], ["Si", 0.8333, 0.0, 0.4171], ["Si", 0.6667, 0.1667, 0.4171], ["Si", 0.8333, 0.5, 0.4171], ["Si", 0.0, 0.8333, 0.4171], ["Si", 0.0, 0.3333, 0.4171], ["C", 1.0, 0.5, 0.404], ["C", 0.1667, 0.8333, 0.404], ["C", 0.0, 0.0, 0.404], ["C", 0.1667, 0.3333, 0.404], ["C", 0.3333, 0.6667, 0.404], ["C", 0.3333, 0.1667, 0.404], ["C", 0.5, 0.5, 0.404], ["C", 0.6667, 0.8333, 0.404], ["C", 0.5, 1.0, 0.404], ["C", 0.6667, 0.3333, 0.404], ["C", 0.8333, 0.6667, 0.404], ["C", 0.8333, 0.1667, 0.404], ["Si", 1.0, 0.5, 0.3642], ["Si", 0.1667, 0.8333, 0.3642], ["Si", 0.0, 0.0, 0.3642], ["Si", 0.1667, 0.3333, 0.3642], ["Si", 0.3333, 0.6667, 0.3642], ["Si", 0.3333, 0.1667, 0.3642], ["Si", 0.5, 0.5, 0.3642], ["Si", 0.6667, 0.8333, 0.3642], ["Si", 0.5, 1.0, 0.3642], ["Si", 0.6667, 0.3333, 0.3642], ["Si", 0.8333, 0.6667, 0.3642], ["Si", 0.8333, 0.1667, 0.3642], ["C", 0.1667, 0.6667, 0.3509], ["C", 0.3333, 0.0, 0.3509], ["C", 0.1667, 0.1667, 0.3509], ["C", 0.3333, 0.5, 0.3509], ["C", 0.5, 0.8333, 0.3509], ["C", 0.5, 0.3333, 0.3509], ["C", 0.6667, 0.6667, 0.3509], ["C", 0.8333, 0.0, 0.3509], ["C", 0.6667, 0.1667, 0.3509], ["C", 0.8333, 0.5, 0.3509], ["C", 0.0, 0.8333, 0.3509], ["C", 0.0, 0.3333, 0.3509], ["H", 0.1667, 0.6667, 0.3285], ["H", 0.3333, 0.0, 0.3285], ["H", 0.1667, 0.1667, 0.3285], ["H", 0.3333, 0.5, 0.3285], ["H", 0.5, 0.8333, 0.3285], ["H", 0.5, 0.3333, 0.3285], ["H", 0.6667, 0.6667, 0.3285], ["H", 0.8333, 0.0, 0.3285], ["H", 0.6667, 0.1667, 0.3285], ["H", 0.8333, 0.5, 0.3285], ["H", 0.0, 0.8333, 0.3285], ["H", 0.0, 0.3333, 0.3285], ["Si", 0.9928, 0.5011, 0.9962], ["Si", 0.169, 0.8393, 0.9977], ["Si", 0.0016, 0.002, 0.0018], ["Si", 0.1715, 0.3381, 0.9993], ["Si", 0.3446, 0.6692, 0.9964], ["Si", 0.3316, 0.1621, 0.0001], ["Si", 0.4952, 0.4926, 0.0007], ["Si", 0.666, 0.8387, 0.0025], ["Si", 0.4946, 0.995, 0.0008], ["Si", 0.666, 0.337, 0.0003], ["Si", 0.8295, 0.669, 0.9982], ["Si", 0.8311, 0.1648, 0.0066], ["C", 0.1684, 0.6665, 0.0088], ["C", 0.3303, 0.9986, 0.0143], ["C", 0.168, 0.1704, 0.0132], ["C", 0.3335, 0.5017, 0.0137], ["C", 0.4982, 0.8314, 0.0146], ["C", 0.4986, 0.3293, 0.0137], ["C", 0.6635, 0.6661, 0.0121], ["C", 0.8355, 0.0015, 0.0152], ["C", 0.6656, 0.1678, 0.0131], ["C", 0.8327, 0.5032, 0.0129], ["C", 0.999, 0.8329, 0.013], ["C", 0.9995, 0.3355, 0.0107], ["Si", 0.1673, 0.6669, 0.0509], ["Si", 0.3316, 0.9988, 0.0529], ["Si", 0.1679, 0.1678, 0.0527], ["Si", 0.3337, 0.5009, 0.0527], ["Si", 0.4979, 0.8312, 0.0532], ["Si", 0.4996, 0.3323, 0.0529], ["Si", 0.6659, 0.6658, 0.0524], ["Si", 0.8336, 0.9999, 0.0544], ["Si", 0.6659, 0.1667, 0.0534], ["Si", 0.8337, 0.5016, 0.0523], ["Si", 0.0003, 0.8327, 0.0524], ["Si", 0.0004, 0.3346, 0.0527], ["C", 0.1667, 0.5, 0.066], ["C", 0.3333, 0.8333, 0.066], ["C", 0.1667, 1.0, 0.066], ["C", 0.3333, 0.3333, 0.066], ["C", 0.5, 0.6667, 0.066], ["C", 0.5, 0.1667, 0.066], ["C", 0.6667, 0.5, 0.066], ["C", 0.8333, 0.8333, 0.066], ["C", 0.6667, 1.0, 0.066], ["C", 0.8333, 0.3333, 0.066], ["C", 0.0, 0.6667, 0.066], ["C", 0.0, 0.1667, 0.066], ["Si", 0.1667, 0.5, 0.1058], ["Si", 0.3333, 0.8333, 0.1058], ["Si", 0.1667, 1.0, 0.1058], ["Si", 0.3333, 0.3333, 0.1058], ["Si", 0.5, 0.6667, 0.1058], ["Si", 0.5, 0.1667, 0.1058], ["Si", 0.6667, 0.5, 0.1058], ["Si", 0.8333, 0.8333, 0.1058], ["Si", 0.6667, 1.0, 0.1058], ["Si", 0.8333, 0.3333, 0.1058], ["Si", 0.0, 0.6667, 0.1058], ["Si", 0.0, 0.1667, 0.1058], ["C", 0.1667, 0.6667, 0.1191], ["C", 0.3333, 0.0, 0.1191], ["C", 0.1667, 0.1667, 0.1191], ["C", 0.3333, 0.5, 0.1191], ["C", 0.5, 0.8333, 0.1191], ["C", 0.5, 0.3333, 0.1191], ["C", 0.6667, 0.6667, 0.1191], ["C", 0.8333, 0.0, 0.1191], ["C", 0.6667, 0.1667, 0.1191], ["C", 0.8333, 0.5, 0.1191], ["C", 0.0, 0.8333, 0.1191], ["C", 0.0, 0.3333, 0.1191], ["Si", 0.1667, 0.6667, 0.1587], ["Si", 0.3333, 0.0, 0.1587], ["Si", 0.1667, 0.1667, 0.1587], ["Si", 0.3333, 0.5, 0.1587], ["Si", 0.5, 0.8333, 0.1587], ["Si", 0.5, 0.3333, 0.1587], ["Si", 0.6667, 0.6667, 0.1587], ["Si", 0.8333, 0.0, 0.1587], ["Si", 0.6667, 0.1667, 0.1587], ["Si", 0.8333, 0.5, 0.1587], ["Si", 0.0, 0.8333, 0.1587], ["Si", 0.0, 0.3333, 0.1587], ["C", 1.0, 0.5, 0.1718], ["C", 0.1667, 0.8333, 0.1718], ["C", 0.0, 0.0, 0.1718], ["C", 0.1667, 0.3333, 0.1718], ["C", 0.3333, 0.6667, 0.1718], ["C", 0.3333, 0.1667, 0.1718], ["C", 0.5, 0.5, 0.1718], ["C", 0.6667, 0.8333, 0.1718], ["C", 0.5, 1.0, 0.1718], ["C", 0.6667, 0.3333, 0.1718], ["C", 0.8333, 0.6667, 0.1718], ["C", 0.8333, 0.1667, 0.1718], ["Si", 1.0, 0.5, 0.2116], ["Si", 0.1667, 0.8333, 0.2116], ["Si", 0.0, 0.0, 0.2116], ["Si", 0.1667, 0.3333, 0.2116], ["Si", 0.3333, 0.6667, 0.2116], ["Si", 0.3333, 0.1667, 0.2116], ["Si", 0.5, 0.5, 0.2116], ["Si", 0.6667, 0.8333, 0.2116], ["Si", 0.5, 1.0, 0.2116], ["Si", 0.6667, 0.3333, 0.2116], ["Si", 0.8333, 0.6667, 0.2116], ["Si", 0.8333, 0.1667, 0.2116], ["C", 0.1667, 0.6667, 0.2249], ["C", 0.3333, 0.0, 0.2249], ["C", 0.1667, 0.1667, 0.2249], ["C", 0.3333, 0.5, 0.2249], ["C", 0.5, 0.8333, 0.2249], ["C", 0.5, 0.3333, 0.2249], ["C", 0.6667, 0.6667, 0.2249], ["C", 0.8333, 0.0, 0.2249], ["C", 0.6667, 0.1667, 0.2249], ["C", 0.8333, 0.5, 0.2249], ["C", 0.0, 0.8333, 0.2249], ["C", 0.0, 0.3333, 0.2249], ["H", 0.1667, 0.6667, 0.2474], ["H", 0.3333, 0.0, 0.2474], ["H", 0.1667, 0.1667, 0.2474], ["H", 0.3333, 0.5, 0.2474], ["H", 0.5, 0.8333, 0.2474], ["H", 0.5, 0.3333, 0.2474], ["H", 0.6667, 0.6667, 0.2474], ["H", 0.8333, 0.0, 0.2474], ["H", 0.6667, 0.1667, 0.2474], ["H", 0.8333, 0.5, 0.2474], ["H", 0.0, 0.8333, 0.2474], ["H", 0.0, 0.3333, 0.2474], ["Si", 0.9875, 0.572, 0.7322], ["Si", 0.0839, 0.7264, 0.7937], ["O", 0.4521, 0.7635, 0.7881], ["O", 0.6263, 0.7821, 0.6092], ["N", 0.8965, 0.1235, 0.8324], ["O", 0.2359, 0.0638, 0.7806], ["Si", 0.683, 0.5173, 0.7288], ["B", 0.9433, 0.0027, 0.7396], ["O", 0.3502, 0.6108, 0.7032], ["B", 0.4757, 0.8792, 0.6683], ["N", 0.9464, 0.3179, 0.7871], ["N", 0.1434, 0.0605, 0.9211], ["N", 0.3473, 0.2204, 0.7065], ["N", 0.3147, 0.8, 0.6662], ["O", 0.3395, 0.4301, 0.9178], ["O", 0.02, 0.1048, 0.7855], ["O", 0.0349, 0.5094, 0.6107], ["N", 0.5139, 0.6087, 0.6576], ["O", 0.6145, 0.8987, 0.8323], ["N", 0.5117, 0.3902, 0.7432], ["N", 0.8724, 0.0864, 0.7351], ["O", 0.3565, 0.0966, 0.8247], ["O", 0.9019, 0.0987, 0.9282], ["B", 0.4072, 0.3812, 0.8987], ["Si", 0.5311, 0.0392, 0.9364], ["O", 0.8619, 0.6112, 0.7239], ["Si", 0.2518, 0.0153, 0.9416], ["N", 0.4589, 0.5479, 0.7723], ["Si", 0.8361, 0.7735, 0.7771], ["Si", 0.1092, 0.3096, 0.669], ["O", 0.8671, 0.8414, 0.9239], ["Si", 0.9881, 0.5321, 0.8482], ["N", 0.0506, 0.5872, 0.8161], ["O", 0.3283, 0.2561, 0.8831], ["O", 0.6677, 0.3456, 0.9662], ["O", 0.8148, 0.8629, 0.8578], ["N", 0.34, 0.642, 0.6123], ["B", 0.6839, 0.9339, 0.6656], ["N", 0.3917, 0.6578, 0.9601], ["N", 0.4783, 0.9727, 0.9675], ["Si", 0.9775, 0.0042, 0.935], ["B", 0.7528, 0.076, 0.7528], ["N", 0.5976, 0.9897, 0.6513], ["B", 0.927, 0.1876, 0.7121], ["O", 0.7155, 0.6042, 0.7638], ["N", 0.7116, 0.1929, 0.931], ["O", 0.2005, 0.8452, 0.6116], ["Si", 0.1874, 0.1156, 0.6314], ["O", 0.8674, 0.8652, 0.7494], ["B", 0.442, 0.3453, 0.6231], ["N", 0.2502, 0.0282, 0.6543], ["O", 0.6588, 0.3395, 0.6085], ["Si", 0.1754, 0.504, 0.6244], ["N", 0.0625, 0.6219, 0.7646], ["Si", 0.6878, 0.3724, 0.6417], ["N", 0.1521, 0.8448, 0.9609], ["B", 0.6699, 0.452, 0.9017], ["N", 0.8388, 0.6788, 0.9615], ["Si", 0.4931, 0.6351, 0.6237], ["N", 0.017, 0.0182, 0.6158], ["B", 0.9038, 0.9756, 0.6358], ["N", 0.7983, 0.4705, 0.9125], ["Si", 0.7466, 0.2684, 0.72], ["N", 0.0936, 0.9916, 0.8639], ["Si", 0.3378, 0.1959, 0.6717], ["O", 0.8946, 0.398, 0.7332], ["O", 0.2403, 0.8656, 0.8015], ["O", 0.164, 0.3582, 0.6092], ["O", 0.9921, 0.39, 0.8581], ["N", 0.8088, 0.9331, 0.6555], ["B", 0.3289, 0.2043, 0.8247], ["O", 0.6833, 0.8782, 0.9696], ["Si", 0.3488, 0.4793, 0.9501], ["B", 0.924, 0.5939, 0.8977], ["O", 0.9946, 0.0088, 0.9685], ["N", 0.6354, 0.3348, 0.7103], ["O", 0.468, 0.4555, 0.9674], ["Si", 0.754, 0.0754, 0.9136], ["Si", 0.7602, 0.9835, 0.8507], ["O", 0.7867, 0.3061, 0.6512], ["B", 0.4061, 0.4133, 0.757], ["N", 0.9614, 0.504, 0.9598], ["O", 0.39, 0.0407, 0.922], ["Si", 0.1956, 0.1959, 0.7851], ["N", 0.1699, 0.491, 0.6602], ["B", 0.8969, 0.6633, 0.6391], ["O", 0.235, 0.5314, 0.7861], ["B", 0.4887, 0.2943, 0.7208], ["Si", 0.6125, 0.5303, 0.6685], ["Si", 0.0648, 0.4872, 0.7877], ["O", 0.503, 0.0063, 0.6076], ["N", 0.3361, 0.209, 0.6096], ["N", 0.6886, 0.7509, 0.795], ["Si", 0.6191, 0.8664, 0.7987], ["O", 0.0775, 0.2237, 0.8816], ["Si", 0.0008, 0.6842, 0.949], ["B", 0.8463, 0.2306, 0.6386], ["N", 0.7355, 0.0235, 0.7817], ["B", 0.2778, 0.0068, 0.8016], ["N", 0.2166, 0.2419, 0.6568], ["O", 0.8277, 0.2118, 0.6977], ["O", 0.8755, 0.6851, 0.6112], ["B", 0.3771, 0.6156, 0.7828], ["N", 0.4927, 0.4836, 0.6098], ["O", 0.6718, 0.1349, 0.7426], ["O", 0.0273, 0.6942, 0.9154], ["B", 0.607, 0.6245, 0.7784], ["O", 0.6271, 0.686, 0.9361], ["N", 0.7645, 0.5479, 0.6527], ["Si", 0.1611, 0.1297, 0.887], ["O", 0.3169, 0.14, 0.9663], ["N", 0.281, 0.286, 0.8147], ["N", 0.5726, 0.849, 0.6868], ["B", 0.623, 0.0448, 0.6236], ["B", 0.7704, 0.7308, 0.941], ["N", 0.7735, 0.1421, 0.6137], ["O", 0.9645, 0.2332, 0.6491], ["O", 0.1062, 0.6213, 0.7062], ["Si", 0.5594, 0.7913, 0.9452], ["Si", 0.2047, 0.8532, 0.6465], ["N", 0.6173, 0.591, 0.7022], ["O", 0.9665, 0.7821, 0.7946], ["Si", 0.2288, 0.6307, 0.6851], ["N", 0.5061, 0.3357, 0.653], ["N", 0.5868, 0.9227, 0.9208], ["N", 0.0804, 0.2584, 0.7033], ["Si", 0.952, 0.2236, 0.8628], ["N", 0.9318, 0.611, 0.8686], ["O", 0.0285, 0.7372, 0.6525], ["O", 0.0781, 0.0424, 0.7292], ["Si", 0.1928, 0.2119, 0.7235], ["Si", 0.5154, 0.6705, 0.6917], ["O", 0.1909, 0.3668, 0.9652], ["N", 0.2545, 0.3005, 0.7547], ["Si", 0.7904, 0.373, 0.9424], ["B", 0.9548, 0.9151, 0.8609], ["N", 0.7856, 0.097, 0.8784], ["Si", 0.9042, 0.1563, 0.7973], ["N", 0.5566, 0.4536, 0.8948]]}, "definitions": "The barrier for holes is the channel's valence edge less the insulator's, and that for electrons is the insulator's conduction edge less the channel's. By our own rule, the glass's valence edge passes over one filled level for every 20 anions, which in oxides usually puts it 0.2 to 0.7 eV under the highest, and with nitrogen can put it further. Its conduction edge passes over up to as many empty levels that are spread over fewer than ten atoms.", "run_times": ["r²SCAN and HSE06 on the channel's crystal (8 atoms): 8 s on 16 vCPUs (Intel Xeon).", "melt, quench and vibrations of the glass with PET-MAD, 6 runs (134 atoms): 2,565 to 3,136 s each on 4 vCPUs (AMD EPYC).", "r²SCAN relaxation of the glass in the DFT code, 6 runs (134 atoms): 119 to 272 s each on 16 vCPUs (AMD EPYC).", "levels of the glass in the DFT code, once with HSE06 and twice with dielectric-dependent PBE0, 6 runs (134 atoms): 158 to 208 s each on 16 vCPUs (AMD EPYC).", "melt and quench of the insulator on the channel with PET-MAD, 10 runs (307 atoms): 1,135 to 2,115 s each on 16 vCPUs (AMD EPYC, Intel Xeon).", "r²SCAN relaxation of the stack in the DFT code, 10 runs (403 atoms): 185 to 526 s each on 16 vCPUs (AMD EPYC, Intel Xeon)."]}